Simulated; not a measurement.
{"formula": "Y2Fe14B", "space_group": "P4_2/mnm", "property": "a calculation that gave no result", "of": "relaxed structure and ground state", "method": {"name": "rVV10", "program": "VASP 6.6.1", "in_general": "The crystal is relaxed with density functional theory in VASP, a plane-wave PAW code, using rVV10, a nonlocal van der Waals functional, with spin. DFT starts from a learned potential's guess (PET-MAD or PET-OMat) where that lies near the starting structure, and from the starting structure too where the guess goes far. A few collinear magnetic orders are tried wherever a moment survives, and the relaxation keeps the starting symmetry unless such an order lowers it. All this is at 0 K, for perfectly ordered crystals, without zero-point energy, spin–orbit coupling or a Hubbard U. VASP gives the energies, forces and stresses, and our own optimiser moves the atoms and the cell, with the stress corrected for the finite cutoff."}, "notes": ["Its times may leave out other runs that it had begun."], "structure": {"relaxed_in": null, "starting_structure": "a measured one from the Crystallography Open Database", "before_relaxation": {"space_group": "P4_2/mnm", "cell": {"a": 8.758, "c": 12.005}, "sites": [["Y", "4f", 0.143, 0.143, 0], ["Y", "4g", 0.27, 0.73, 0], ["Fe", "4c", 0, 0.5, 0], ["Fe", "4e", 0, 0, 0.385], ["Fe", "8j", 0.182, 0.182, 0.254], ["Fe", "8j", 0.402, 0.402, 0.295], ["Fe", "16k", 0.037, 0.64, 0.176], ["Fe", "16k", 0.067, 0.724, 0.372], ["B", "4f", 0.377, 0.377, 0]]}}, "notes_on_the_results": {"notes": ["It was stopped before it finished."]}, "run_times": {"this_calculation": ["The learned potential PET-OMat, first guess at the structure, which DFT may not use (68 atoms): 11 s on 4 vCPUs (AMD EPYC).", "VASP, rVV10 single point (68 atoms, 8 k-points, spin-polarised, light settings): 3.1 h on 32 vCPUs (AMD EPYC).", "The learned potential PET-OMat, finite-difference Hessian to precondition DFT's relaxation (68 atoms): 18 s on 4 vCPUs (AMD EPYC).", "VASP, rVV10 relaxation, unfinished (68 atoms, 36 k-points, spin-polarised): 5.0 h on 32 vCPUs (AMD EPYC).", "Together these used 260 vCPU-hours."]}}